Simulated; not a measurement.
{"fragment": "Zn(iPr-amd)(C2H5)", "formula": "ZnC10H22N2", "abbreviations": {"iPr-amd": "N,N'-diisopropylacetamidinate, C8H17N2"}, "face": "Cu(111)", "about": "Part of a network of reactions for the thermal atomic layer deposition of Cu on itself. The slab was cut from the crystal at rev-vdW-DF2's lattice (a = 3.608 Å), and is 6.2 Å thick, with its lowest 50% of atoms held. In rev-vdW-DF2's tests of this slab with Cl, CO and an adatom, a finer k-mesh than the energies' moved an energy of adsorption by up to 0.02 eV (1.4%), a wider cell (where the site was the same) by 0.03 eV (2.2%), and more held layers by 0.04 eV (3.0%), where the percentages are of those energies' mean size.", "method": "Plane-wave PAW DFT. rev-vdW-DF2 made the structures and vibrations, from starts that learned potentials proposed, and r²SCAN+rVV10, optB88-vdW and RPBE are single points on those structures. optB88-vdW is close kin to rev-vdW-DF2, so their agreement shows little, and RPBE has no dispersion, so it binds large fragments too weakly. A star marks what is adsorbed. Each fragment is alone in its cell on a clean face, where a film that grows is crowded and rough. Energies are electronic, with no zero-point energy unless they say so. The slab is Cu100, with its lowest 50 atoms held, in a cell of 1.41 nm² by 25 Å, with a dipole correction. Its k-mesh is 2×2 shifted for structures and 3×3 shifted for energies, which are extrapolated from a Gaussian smearing of 0.2 eV. Each energy had a search for lower electronic states. rev-vdW-DF2's also tested for a magnet, and the other methods have spin only where it found one. Free molecules and solids were relaxed in rev-vdW-DF2 too, in cells and meshes of their own, and each method has one cutoff for them and the slab. Atoms count as bonded within 1.22 times the sum of their covalent radii plus 0.1 Å, and hollows of different stacking aren't told apart. Wavenumbers are with the slab held still, so by the reduced mass the stretch of a bond to one of its atoms is too low, by up to about half where that atom is much the lighter.", "search": "The learned potential PET-MAD relaxed 112 starts, which were made by docking it at random sites. It then tried 96 changes to the lowest. Another learned potential relaxed 144 more starts. DFT relaxed 5 of the proposed structures.", "known_errors": ["Against 9 binding energies of H, O and small molecules on Ru, Rh and Ir, derived from measurements, the mean absolute error was 0.33 eV (29% of the mean size) in rev-vdW-DF2, 0.49 (43%) in r²SCAN+rVV10, 0.33 (29%) in optB88-vdW and 0.29 (25%) in RPBE. In rev-vdW-DF2, all of them were too strong. RPBE's error is mostly that of NH₃ and two alkanes, which it binds too weakly or not at all. In rev-vdW-DF2, 7 differences between them of over 0.2 eV (0.61 on average) were 25% off, and 100% had the right sign. So rev-vdW-DF2 missed our pass mark (0.2 eV and 25%, with differences under 50% off and 85% right in sign). Trends between faces are barely tested. No measured case had a halogen, a precursor or a large ligand, or was on Mo or a compound.", "In all 26 whole reactions that were checked against tabulated enthalpies (of metal halides, carbonyls and RuO₄), all four methods put the way from the gaseous precursor to the film too far uphill, by a mean 1.6 to 1.9 eV a molecule (47% to 57% of the mean size). Their spread doesn't show this error, and how it's shared among the steps is unknown.", "A random 75 early fragments were searched again, about three times as hard and from another seed. In rev-vdW-DF2 that found a state over 0.1 eV lower (3% of a mean formation energy) in 6 of them, by at most 0.8 eV. The larger ones among them had had about 50 to 65 starts on PET-MAD, where later ones have 112."], "first_starts_that_became_something_else_on_PET-MAD": {"Zn(C2H5)* + iPr-amd*": 18}, "adsorption_energy_eV": {"reaction": "Zn(iPr-amd)(C2H5)(g) → Zn(iPr-amd)(C2H5)*", "rev-vdW-DF2": -1.48, "r²SCAN+rVV10": -2.03, "optB88-vdW": -1.68, "RPBE": 0.94, "range": "2.97 eV, 194% of their mean size (0.55 eV without RPBE)", "signs": "differ, but only by RPBE's"}, "formation_energy_eV": {"reaction": "Zn(solid) + 10 CH4(g) + 2 NH3(g) → Zn(iPr-amd)(C2H5)* + 12 H2(g)", "rev-vdW-DF2": 7.27, "r²SCAN+rVV10": 7.88, "optB88-vdW": 6.92, "RPBE": 11.34, "range": "4.42 eV, 53% of their mean size (0.96 eV without RPBE)", "signs": "agree"}, "desorption": {"about": "Whole, by detailed balance with an ideal gas, assuming that every collision sticks with no barrier, on 15 sites a nm². It may react sooner. The adsorbate's atoms vibrate harmonically on a rigid slab, with imaginary modes and those under 50 cm⁻¹ raised to that, which understates the entropy of what is loosely bound.", "°C": [200, 300, 400], "rev-vdW-DF2_zero_point_change_on_adsorbing_eV": -0.01, "free_energy_of_adsorption_at_10_Pa_eV": {"rev-vdW-DF2": [0.1, 0.43, 0.76], "r²SCAN+rVV10": [-0.45, -0.12, 0.2], "optB88-vdW": [-0.1, 0.22, 0.55]}, "log10_rate_constant_per_s": {"rev-vdW-DF2": [4.8, 7.5, 9.3], "r²SCAN+rVV10": [-1.1, 2.6, 5.1], "optB88-vdW": [2.6, 5.6, 7.7], "range": [5.9, 4.9, 4.2]}, "unbound_at_this_structure_or_too_weakly_bound_for_a_rate_in": ["RPBE"]}, "in_rev-vdW-DF2": {"bonded": "Zn to 3 Cu; N to 2 Cu", "bonds_to_the_slab_Å": {"Zn1–Cu(s)": [2.56, 2.57, 2.65], "N25–Cu(s)": [2.1, 2.1]}, "own_bonds_Å": {"Zn1–C2": 2.01, "C2–C5": 1.52, "C9–C13": 1.51, "Zn1–N14": 2.1, "C13–N14": 1.3, "N14–C15": 1.48, "C15–C17": 1.53, "C15–C21": 1.52, "C13–N25": 1.41, "N25–C26": 1.5, "C26–C28": 1.53, "C26–C32": 1.53}, "bader_charge_e": -0.12, "bader_charges_e": {"Zn1": 0.65, "C2": -0.26, "C5": 0.03, "C9": -0.0, "C13": 0.96, "N14": -1.14, "C15": 0.34, "C17": 0.03, "C21": 0.01, "N25": -1.03, "C26": 0.32, "C28": 0.01, "C32": 0.01}, "work_function_eV": {"clean": 5.04, "with_it": 3.99}, "d_band_centre_of_the_bonded_atoms_when_clean_eV": -2.45, "largest_move_of_a_slab_atom_Å": 0.23, "wavenumbers_cm-1": "37 45 51 58 71 77 85 91 98 111 113 118 147 152 162 183 200 222 226 231 240 250 270 298 308 313 374 388 430 453 456 490 552 585 595 652 757 810 860 883 890 897 902 916 921 931 951 1000 1003 1014 1087 1097 1105 1110 1119 1135 1148 1207 1211 1240 1284 1325 1331 1336 1340 1347 1350 1358 1366 1395 1411 1415 1419 1420 1427 1427 1429 1436 1441 1443 1449 1455 1523 2709 2877 2906 2907 2919 2925 2926 2929 2930 2949 2950 2964 2975 2986 2991 2995 3002 3007 3008 3019 3021 3065", "structure_Å": "Zn1 0.00 0.00 2.17; C2 0.26 -1.39 3.60; H3 -0.20 -0.94 4.50; H4 1.35 -1.43 3.77; C5 -0.30 -2.79 3.36; H6 -1.38 -2.78 3.14; H7 -0.14 -3.45 4.23; H8 0.19 -3.28 2.49; C9 -1.53 3.99 3.20; H10 -1.55 4.01 4.31; H11 -2.48 4.39 2.82; H12 -0.73 4.67 2.88; C13 -1.27 2.60 2.66; N14 -0.16 1.97 2.90; C15 0.88 2.55 3.77; H16 0.88 3.64 3.66; C17 0.56 2.19 5.23; H18 0.60 1.10 5.37; H19 -0.44 2.55 5.54; H20 1.30 2.65 5.90; C21 2.26 2.03 3.39; H22 3.02 2.46 4.05; H23 2.31 0.93 3.47; H24 2.51 2.30 2.35; N25 -2.25 1.99 1.86; C26 -3.42 1.48 2.65; H27 -4.09 1.00 1.88; C28 -4.28 2.54 3.34; H29 -5.22 2.07 3.68; H30 -4.54 3.35 2.65; H31 -3.79 2.96 4.23; C32 -3.03 0.36 3.61; H33 -3.93 -0.05 4.10; H34 -2.35 0.73 4.40; H35 -2.53 -0.46 3.08; Cu(s) -0.29 -1.34 0.01; Cu(s) -1.59 0.84 0.23; Cu(s) 1.00 0.86 -0.03; Cu(s) -2.81 3.07 0.15"}, "doubts": ["Some of these results are doubtful; see the notes after them."], "notes_on_the_results": {"doubts": ["In DFT 4 of its 5 starts didn't stay whole, and the lowest of those became Zn(C2H5)* + iPr-amd*, so this minimum may be a high and short-lived one, whose energy is no guide to how strongly the face binds it."]}, "run_times": ["a search for a fragment's poses with the learned potential PET-MAD (135 atoms): 2,535 s on 16 vCPUs (Intel Xeon).", "relaxations with a learned potential, and not DFT (135 atoms): 61 s on one shared H100.", "rev-vdW-DF2 relaxation of a slab, 6 runs (100 to 135 atoms): 52 to 1,354 s each on 16 vCPUs (AMD EPYC, Intel Xeon).", "rev-vdW-DF2 single point on a slab, with a search for lower electronic states, 3 runs (100 to 135 atoms): 39 to 812 s each on 16 vCPUs (AMD EPYC, Intel Xeon).", "r²SCAN+rVV10 single point on a slab, with a search for lower electronic states, 2 runs (100 to 135 atoms): 264 to 634 s each on 16 vCPUs (AMD EPYC, Intel Xeon).", "optB88-vdW single point on a slab, with a search for lower electronic states, 2 runs (100 to 135 atoms): 141 to 194 s each on 16 vCPUs (AMD EPYC, Intel Xeon).", "RPBE single point on a slab, with a search for lower electronic states, 2 runs (100 to 135 atoms): 118 to 295 s each on 16 vCPUs (Intel Xeon).", "rev-vdW-DF2 force constants of an adsorbate by finite differences in the DFT code, 6 runs (135 atoms): 1,339 to 2,729 s each on 16 vCPUs (AMD EPYC, Intel Xeon)."]}